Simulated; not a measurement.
{"material": "amorphous Y₀.₉Si₀.₁O₁.₅₅ on GaN", "family": "amorphous insulators on GaN and silicon carbide", "design": {"channel": "GaN", "host": "Y", "guest": "Si", "share": 0.1, "nitrogen": 0}, "what": "one cell of amorphous Y₀.₉Si₀.₁O₁.₅₅", "formula": "Y36O62Si4", "method": "Quenched from the melt with the learned potential PET-MAD, which also gave the vibrations, and relaxed with its cell in r²SCAN (our DFT code). The gap with vibrations is from one snapshot, so its difference from the gap at rest is noisy. A gap is at Γ. It passes over one filled level for every 20 anions, and up to as many empty ones that are spread over fewer than ten atoms. The optical permittivity is from r²SCAN in VASP.", "check_against_measurements": {"summary": "Barriers for holes were compared with 18 photoemission values from three groups, mostly of simple oxides on GaN. A change of insulator within one group's values was 0.63 eV off, against 1.03 eV for predicting no change, but among the metal oxides alone it was hardly better than predicting no change. Barriers for electrons failed the same check (1.6 eV off, no better than no change), and oxynitrides, the interface's own dipole and the other properties are unchecked.", "properties": {"barrier for holes": {"bar": "missed, with an error in a change of 0.63 eV, where 0.5 was allowed and predicting no change gives 1.03", "least_change_taken_as_resolved": "0.65 eV"}}, "failed": {"barrier for electrons": "an error in a change of 1.63 eV, against a bar of 0.50 and 1.60 for predicting no change"}}, "known_limit": "Against 12 measured cases on GaN and SiC, ten of this method's conduction edges were within about 0.8 eV, as often high as low. MgO's was about 3 eV too low, and that of an oxide of Al and Ti 1.5 eV too high. So a change in the barrier for electrons between insulators was no better than predicting none.", "caveats": ["By our own rule, a cell is partly crystallised if its cations' strongest Bragg peak is over half a perfect crystal's. Glassy ones have 0.15 to 0.4 of it, and some lie between.", "The hybrid's gaps of these glasses can miss those of real films by about 2 eV either way. Silica's is 9.9 eV against a measured 8.9 (Afanas'ev and Stesmans, 2000), and MgO's barriers on GaN are 2.3 eV for holes and 0.1 for electrons, against a measured 1.2 and 2.8 (Supardan and colleagues, 2019)."], "quench_ps": 13.8, "partly_crystallised": false, "density_g_cm3": 4.762, "optical_permittivity_zz": 3.613, "gap_ev": {"r2scan": 4.199, "hse06": 5.219, "dielectric_dependent_pbe0": 6.201, "dielectric_dependent_pbe0_with_vibrations": 6.065}, "cations": {"Si": {"anions_around": 4.0, "median_bond_angstrom": 1.634}, "Y": {"anions_around": 6.417, "median_bond_angstrom": 2.29}}, "largest_force_left_ev_angstrom": 0.043, "structure_from_learned_potential": {"lattice_angstrom": [[11.474, 0.0, 0.0], [0.0, 11.474, 0.0], [0.0, 0.0, 11.474]], "sites_fractional": [["O", 0.5537, 0.7914, 0.6057], ["O", 0.7589, 0.318, 0.5512], ["Y", 0.225, 0.1013, 0.4604], ["O", 0.1725, 0.8987, 0.1527], ["Y", 0.3964, 0.4158, 0.758], ["Y", 0.202, 0.8246, 0.9517], ["O", 0.5481, 0.3081, 0.3798], ["Y", 0.0907, 0.2298, 0.1972], ["O", 0.726, 0.8998, 0.0796], ["O", 0.749, 0.3971, 0.8183], ["Y", 0.6071, 0.5411, 0.1977], ["O", 0.9476, 0.1916, 0.0895], ["Y", 0.1115, 0.6336, 0.7299], ["O", 0.4956, 0.5692, 0.8218], ["O", 0.3381, 0.7134, 0.423], ["Y", 0.3698, 0.3282, 0.263], ["Y", 0.8458, 0.7968, 0.8739], ["Y", 0.8636, 0.48, 0.6932], ["O", 0.4712, 0.9733, 0.7806], ["Y", 0.8192, 0.06, 0.1028], ["O", 0.7858, 0.5719, 0.5424], ["Y", 0.6448, 0.0065, 0.8889], ["Y", 0.122, 0.3191, 0.7486], ["Si", 0.478, 0.2813, 0.5023], ["O", 0.3482, 0.4696, 0.3957], ["O", 0.5335, 0.5968, 0.3896], ["O", 0.3461, 0.2285, 0.0268], ["O", 0.2278, 0.4795, 0.6733], ["O", 0.4752, 0.4097, 0.1363], ["O", 0.131, 0.5604, 0.3752], ["Y", 0.6792, 0.5609, 0.9124], ["O", 0.0359, 0.7398, 0.881], ["O", 0.1185, 0.9763, 0.5657], ["Y", 0.5551, 0.8169, 0.0751], ["O", 0.099, 0.8415, 0.356], ["O", 0.9399, 0.2408, 0.7405], ["O", 0.7617, 0.4886, 0.3098], ["O", 0.9827, 0.3135, 0.3243], ["O", 0.187, 0.6524, 0.0575], ["O", 0.5152, 0.2747, 0.8411], ["Y", 0.5179, 0.823, 0.3656], ["Y", 0.8317, 0.3503, 0.2008], ["Y", 0.4654, 0.7605, 0.787], ["Si", 0.3937, 0.5975, 0.3639], ["O", 0.9821, 0.6578, 0.214], ["O", 0.9466, 0.4191, 0.0686], ["O", 0.6346, 0.8111, 0.8764], ["Y", 0.945, 0.2648, 0.5035], ["O", 0.5086, 0.0668, 0.0155], ["Y", 0.8233, 0.7706, 0.2028], ["Y", 0.3709, 0.5809, 0.0309], ["O", 0.7317, 0.1798, 0.9651], ["O", 0.1253, 0.2465, 0.5489], ["O", 0.3719, 0.6195, 0.2246], ["O", 0.2564, 0.0034, 0.9558], ["O", 0.8437, 0.7679, 0.414], ["O", 0.3842, 0.7677, 0.9662], ["O", 0.786, 0.6451, 0.7642], ["Y", 0.6588, 0.4626, 0.4659], ["Y", 0.9516, 0.6006, 0.42], ["O", 0.5134, 0.3838, 0.597], ["O", 0.9986, 0.4511, 0.5567], ["O", 0.4462, 0.9004, 0.2136], ["Si", 0.0753, 0.9362, 0.2498], ["O", 0.3435, 0.2617, 0.4724], ["O", 0.6361, 0.7385, 0.237], ["Y", 0.7397, 0.7458, 0.596], ["O", 0.8681, 0.0836, 0.5065], ["Y", 0.1876, 0.4269, 0.4949], ["Y", 0.1738, 0.6906, 0.2476], ["O", 0.5583, 0.6278, 0.0437], ["Y", 0.0018, 0.5884, 0.0241], ["O", 0.8645, 0.8708, 0.6633], ["O", 0.2938, 0.2469, 0.7462], ["O", 0.2808, 0.1596, 0.261], ["O", 0.2628, 0.7596, 0.7363], ["Y", 0.8802, 0.0544, 0.7162], ["O", 0.1284, 0.2769, 0.9438], ["O", 0.0113, 0.485, 0.8206], ["Y", 0.2294, 0.8224, 0.5518], ["O", 0.546, 0.1699, 0.5559], ["Y", 0.5683, 0.2693, 0.0236], ["O", 0.6974, 0.4172, 0.0669], ["O", 0.2166, 0.3726, 0.1404], ["O", 0.3591, 0.9622, 0.5006], ["O", 0.6272, 0.9622, 0.4341], ["O", 0.7418, 0.1757, 0.241], ["Y", 0.5217, 0.9836, 0.6001], ["Y", 0.6566, 0.2634, 0.7136], ["Y", 0.9599, 0.902, 0.491], ["Y", 0.3684, 0.117, 0.8584], ["O", 0.8531, 0.9875, 0.8897], ["Si", 0.2449, 0.3282, 0.0062], ["O", 0.0848, 0.0631, 0.3127], ["O", 0.0558, 0.7159, 0.5684], ["O", 0.2961, 0.4354, 0.9276], ["O", 0.9416, 0.9282, 0.2009], ["Y", 0.8968, 0.2983, 0.9326], ["Y", 0.3418, 0.0326, 0.1264], ["O", 0.8233, 0.6685, 0.0189], ["Y", 0.6985, 0.1317, 0.4182], ["O", 0.6928, 0.0776, 0.7143]]}, "structure_after_r2scan": {"lattice_angstrom": [[11.554, 0.145, -0.081], [0.145, 11.441, -0.101], [-0.081, -0.101, 11.36]], "sites_fractional": [["O", 0.5516, 0.789, 0.6098], ["O", 0.7596, 0.3073, 0.5464], ["Y", 0.2291, 0.0996, 0.4565], ["O", 0.1698, 0.9155, 0.1471], ["Y", 0.3946, 0.4159, 0.7568], ["Y", 0.201, 0.8276, 0.953], ["O", 0.5445, 0.3079, 0.3732], ["Y", 0.0889, 0.239, 0.1985], ["O", 0.7224, 0.9057, 0.0881], ["O", 0.7527, 0.3955, 0.8166], ["Y", 0.6026, 0.545, 0.2007], ["O", 0.9498, 0.1918, 0.089], ["Y", 0.1169, 0.6364, 0.7328], ["O", 0.4928, 0.5676, 0.8263], ["O", 0.3354, 0.7114, 0.4315], ["Y", 0.3686, 0.3291, 0.2574], ["Y", 0.8454, 0.7935, 0.8692], ["Y", 0.8638, 0.4805, 0.6925], ["O", 0.4728, 0.9733, 0.7828], ["Y", 0.8257, 0.0579, 0.1015], ["O", 0.7829, 0.5663, 0.5379], ["Y", 0.6442, 0.0076, 0.8931], ["Y", 0.1216, 0.3214, 0.7421], ["Si", 0.4793, 0.279, 0.4969], ["O", 0.3426, 0.4718, 0.3904], ["O", 0.5322, 0.5932, 0.3952], ["O", 0.3426, 0.2338, 0.0274], ["O", 0.2276, 0.4798, 0.6703], ["O", 0.4695, 0.4166, 0.1333], ["O", 0.1193, 0.557, 0.3754], ["Y", 0.6804, 0.5619, 0.915], ["O", 0.0347, 0.7404, 0.8824], ["O", 0.128, 0.9795, 0.5669], ["Y", 0.5548, 0.8216, 0.0807], ["O", 0.1065, 0.8481, 0.3516], ["O", 0.9445, 0.2346, 0.7354], ["O", 0.7613, 0.4854, 0.3091], ["O", 0.9774, 0.328, 0.3243], ["O", 0.1868, 0.6556, 0.0598], ["O", 0.515, 0.2748, 0.8382], ["Y", 0.5077, 0.8261, 0.3706], ["Y", 0.8246, 0.3439, 0.1931], ["Y", 0.4683, 0.7616, 0.7929], ["Si", 0.3935, 0.5979, 0.367], ["O", 0.9789, 0.6534, 0.2102], ["O", 0.9385, 0.4199, 0.0644], ["O", 0.6341, 0.8131, 0.8831], ["Y", 0.948, 0.2544, 0.5001], ["O", 0.5066, 0.0717, 0.0164], ["Y", 0.8217, 0.7728, 0.2051], ["Y", 0.3717, 0.5859, 0.0309], ["O", 0.7315, 0.1832, 0.9699], ["O", 0.1283, 0.2455, 0.5426], ["O", 0.3757, 0.628, 0.2276], ["O", 0.2562, 0.0059, 0.9483], ["O", 0.8543, 0.7552, 0.4123], ["O", 0.3848, 0.7744, 0.9735], ["O", 0.7796, 0.6451, 0.7598], ["Y", 0.6575, 0.4545, 0.4657], ["Y", 0.9331, 0.5691, 0.3963], ["O", 0.5151, 0.3808, 0.5956], ["O", 0.997, 0.4442, 0.5572], ["O", 0.4438, 0.9086, 0.2168], ["Si", 0.0752, 0.9443, 0.249], ["O", 0.345, 0.2618, 0.4694], ["O", 0.6352, 0.7409, 0.2438], ["Y", 0.7377, 0.7456, 0.5837], ["O", 0.874, 0.0729, 0.5105], ["Y", 0.1851, 0.4259, 0.491], ["Y", 0.1668, 0.6859, 0.2539], ["O", 0.5592, 0.6323, 0.0456], ["Y", 0.0031, 0.5866, 0.0211], ["O", 0.8636, 0.8631, 0.6646], ["O", 0.2937, 0.2488, 0.7443], ["O", 0.275, 0.1641, 0.2582], ["O", 0.2666, 0.7596, 0.7503], ["Y", 0.8789, 0.0484, 0.7157], ["O", 0.1258, 0.2818, 0.9406], ["O", 0.0125, 0.4871, 0.8188], ["Y", 0.2427, 0.8273, 0.5665], ["O", 0.5497, 0.1663, 0.5482], ["Y", 0.5651, 0.2725, 0.0224], ["O", 0.6898, 0.4199, 0.0681], ["O", 0.2104, 0.3806, 0.1399], ["O", 0.3697, 0.9612, 0.498], ["O", 0.6373, 0.9469, 0.443], ["O", 0.752, 0.1711, 0.2485], ["Y", 0.529, 0.9833, 0.6048], ["Y", 0.6567, 0.2639, 0.712], ["Y", 0.9741, 0.8831, 0.4986], ["Y", 0.3673, 0.1183, 0.8579], ["O", 0.8507, 0.9854, 0.8931], ["Si", 0.2404, 0.3347, 0.0048], ["O", 0.0799, 0.073, 0.3133], ["O", 0.0768, 0.7309, 0.5781], ["O", 0.2912, 0.4396, 0.9262], ["O", 0.9422, 0.927, 0.2022], ["Y", 0.9036, 0.2937, 0.9282], ["Y", 0.337, 0.0354, 0.1235], ["O", 0.8235, 0.6689, 0.0162], ["Y", 0.7066, 0.1187, 0.4224], ["O", 0.692, 0.076, 0.7149]]}, "run_times": ["r²SCAN and HSE06 on the channel's crystal in our DFT code (4 atoms): 11 s on 16 vCPUs (Intel Xeon).", "melt, quench and vibrations of the glass with PET-MAD, 6 runs (102 atoms): 940 to 2,115 s each on 4 vCPUs (AMD EPYC, Intel Xeon).", "r²SCAN relaxation of the glass in our DFT code, 6 runs (102 atoms): 167 to 469 s each on 16 vCPUs (AMD EPYC, Intel Xeon).", "levels of the glass in our DFT code, once with HSE06 and twice with dielectric-dependent PBE0, 6 runs (102 atoms): 212 to 444 s each on 16 vCPUs (AMD EPYC, Intel Xeon).", "melt and quench of the insulator on the channel with PET-MAD, 10 runs (279 atoms): 1,203 to 3,308 s each on 16 vCPUs (AMD EPYC).", "r²SCAN relaxation of the stack in our DFT code, 10 runs (369 atoms): 279 to 573 s each on 16 vCPUs (AMD EPYC, Intel Xeon)."]}